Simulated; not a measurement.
{"formula": "Cu2CdGeTe2Se2", "space_group": "Fmm2", "property": "point defect", "of": {"defect": "N on Se's site"}, "method": {"name": "HSE06 supercell at one k-point, with the atoms held where r²SCAN+rVV10 left them after a search in PBEsol, and corrected for its size", "program": "VASP 6.6.1, with our DFT code for the band gap and the permittivities, and pydefect 0.10.1 for the correction", "known_error": "Only two deep acceptors' levels were checked, which were 0.06 and 0.13 eV deeper than measured; those tests had no host whose gap r²SCAN closes."}, "notes": ["Charges from +1 to −1 were calculated, in a supercell of 48 atoms whose images lie 11.0 Å apart. There, at one mean-value k-point, away from Γ, VASP relaxed eight defect structures with PBEsol, and then, with r²SCAN+rVV10, the best at each charge that the defect held. A relaxation stops, often at its first step in the second functional, once it is predicted to gain under 4 meV more in the first or 8 meV in the second, and that gain is counted. One that runs out of steps may have up to 50 meV left. The size correction (after Kumagai and Oba) uses a static permittivity of 12.8 to 13.6 by axis, from our DFT code's perturbation theory with r²SCAN. That functional gives this crystal a direct gap of only 0.06 eV, so the permittivity is a rough one, from a coarse k-mesh that avoids the points of high symmetry.", "A shallow level's depth isn't the hybrid's own, since the model takes its mass and permittivity from the study in r²SCAN.", "The remaining notes are on the crystal's structure and ground state.", "r²SCAN+rVV10 puts Cu's and Ag's filled d levels too high, so such a compound's gap is typically 0.6 to 1.1 eV too narrow, and can close."], "caution": "Some of these results are doubtful; see the notes after them.", "values": {"host_band_gap_eV": 0.61, "stable_charges": [0, -1], "transition_levels": [{"charges": "0/-1", "above_valence_band_eV": 0.03, "below_conduction_band_eV": 0.58, "kind": "shallow acceptor"}]}, "structure": {"cell": {"a": 8.407, "b": 8.452, "c": 11.439}, "sites": [["Cu", "8b", 0.25, 0.25, 0], ["Cd", "4a", 0, 0, 0.2255], ["Ge", "4a", 0, 0, 0.732], ["Te", "8c", 0, 0.2381, 0.8752], ["Se", "8d", 0.2285, 0, 0.6016]], "relaxed_in": "r²SCAN+rVV10", "starting_structure": "a calculated one from the Open Quantum Materials Database"}, "ground_state": {"method": "r²SCAN+rVV10", "program": "our DFT code", "energy_above_hull_meV_per_atom": 30, "magnetic_order": "none"}, "notes_on_the_results": {"notes": ["VASP then ran HSE06 on two of the defect's structures and on the perfect cell, with the atoms held. Those are the states that were stable in r²SCAN or might become so, and the hybrid hasn't tested any other charge. The valence-band top is the perfect cell's highest level, moved by r²SCAN's step from its k-point to the true top, and the gap of 0.6 eV is HSE06's by our DFT code. Spin–orbit coupling is left out, and may narrow that gap by up to a few tenths of an eV.", "As the Fermi level rises through the gap, the defect's charge goes from 0 to −1. (0/−1) is shallow: no deeper state of its hole was found, and a hydrogen-like model with a calculated band mass of 0.39 free-electron masses binds it by roughly 0.03 eV. No positive state was found to be stable in the gap.", "Counting from the valence-band top, the study from r²SCAN+rVV10's energies, in the same gap, has (0/−1) shallow, about 0.03 eV from the valence-band top by a hydrogen-like model.", "At a charge of −1, it has 1 Ge at 1.85 Å, 2 Cu at 1.95 Å and 1 Cd at 2.26 Å, where Se had 2 Cu at 2.42 Å, 1 Ge at 2.43 Å and 1 Cd at 2.69 Å.", "In HSE06 some of the charge is in a band at a charge of 0, so that state is left out.", "These further numbers aren't settled. A state at a charge of 0 isn't counted, since some of the charge is in a band. If it is counted, then by HSE06's own states, at 0 and −1, (0/−1) lies 0.03 eV inside the valence band. The energy of so spread a hole depends on the cell. At its one k-point, the perfect crystal's highest filled level lies 0.23 eV below the valence-band top, and the hole gains up to 0.11 eV by exchange with itself.", "With so narrow a gap in r²SCAN the bands are far from parabolic, so the band mass is rough, and so is a shallow level's depth. Only the nearest neighbours are listed, so longer bonds may be left out.", "In r²SCAN+rVV10 the crystal's bands meet or nearly do, so its step to the valence-band top is rough."]}, "run_times": {"this_property": ["Our DFT code, r²SCAN single point, 2 runs (8 atoms): 12 s (4×4×4 k-mesh) and 37 s (432 k-points) on 4 vCPUs (AMD EPYC).", "Our DFT code, r²SCAN single point with band energies (8 atoms, 245 k-points, bands at 183 k-points): 16 s on 16 vCPUs (AMD EPYC).", "Our DFT code, r²SCAN single point with band energies, 3 runs (8 atoms): from 17 s (5×5×5 k-mesh, bands at 4 k-points) to 25 s (245 k-points, bands at 4 k-points) on 4 vCPUs (AMD EPYC), summing to 64 s.", "Our DFT code, HSE06 single point with band energies, 2 runs (8 atoms, 75 k-points): 90 s (bands at 4 k-points) and 1.7 min (bands at 3 k-points) on 16 vCPUs (AMD EPYC).", "Our DFT code, HSE06 single point (8 atoms, 75 k-points): 66 s on 16 vCPUs (AMD EPYC).", "Our DFT code, r²SCAN DFPT permittivity and Born charges with their ground state (8 atoms, 45 k-points): 14 min on 4 vCPUs (AMD EPYC).", "Our DFT code, r²SCAN DFPT Γ-point phonons with their ground state (8 atoms, 45 k-points): 14 min on 16 vCPUs (AMD EPYC).", "pydefect, finite-size charge corrections, 8 runs: 2 to 3 s each on 4 vCPUs, summing to 18 s.", "Its runs, timed or not, include those on the perfect crystal, and the semilocal search for the defect's structures."]}}